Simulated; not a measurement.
{"property": "capture of carriers at a defect's level", "host": "crystalline InGaZnO₄, with Ga and Zn ordered in rows", "formula": "InGaZnO4", "space_group": "P2/m", "defect": "a vacancy of In next to an interstitial H", "symbol": "v_In–H_i", "level": "(+2/+1)", "lies_on": "site 2 of In's 2 kinds (6 O at a mean 2.19 Å in the crystal)", "series": ["Capture at the levels of v_In–H_i in crystalline InGaZnO₄, with Ga and Zn ordered in rows", "Capture at the (+2/+1) level of v_In in crystalline InGaZnO₄, with Ga and Zn ordered in rows, alone and with a neighbouring defect", "Capture at the (+2/+1) level of H_i in crystalline InGaZnO₄, with Ga and Zn ordered in rows, alone and with a neighbouring defect"], "method": "Every value is calculated by DFT, and not measured, in our plane-wave PAW DFT code. Each is under its method's name: the screened hybrid HSE06; DD-r²SCAN, which is r²SCAN with a share of 1/ε∞ = 0.247 of unscreened exact exchange; the middle-range hybrid HISS; or plain r²SCAN, whose gap is too narrow. The cell has 168 sites, on r²SCAN's lattice, with one mean-value k-point and smooth cutoffs centred on 510 eV (HSE06 and HISS) and 540 eV (DD-r²SCAN and r²SCAN). Each charge's start came from a search of many sites, shapes and spins in r²SCAN and HSE06, on an earlier build. HSE06 relaxed those starts. To find two states that a downhill path joins, one charge's structure is then given the other charge and relaxed. Each method relaxed both states at those spins, and followed each along the line through the minima, with closed shells kept unpolarised. Lower electronic states were searched for at both minima's structures, and not at the other points. The points take a looser SCF tolerance than the default, which moved a test's energy by under 0.2 meV. Where the carrier leaves its orbital on the defect, the difference of the two curves is extended as a straight line. Levels have Kumagai and Oba's correction (Phys. Rev. B 89, 195205), and count from that method's own band edges. The ions beyond the cell are added, as a second vibration that a point charge displaces, to the relaxation energies, Huang–Rhys factors, light, barriers and cross-sections. Cross-sections follow Alkauskas, Yan and Van de Walle (Phys. Rev. B 90, 075202), on each method's anharmonic curves. All take HSE06's electron–phonon coupling with the bands within 26 meV of the edge, uncorrected for the cell's charge, and a point charge's Sommerfeld factor at HSE06's harmonic mean mass. That analysis is by our own code. There is no spin–orbit coupling, dispersion term, vibrational entropy or narrowing of the gap by vibrations.", "lab_check": {"result": "This kind missed most of the marks that were set before it was compared with measurements. Only its levels passed. The figures are HSE06's, mostly for Si, Ge and GaN, and no gate oxide or silicon nitride was checked.", "levels": "Passed in HSE06 and DD-r²SCAN, and missed in the other two. 55 of 57 were found, and missed by 0.13 eV on average (10% of the gap), and by up to 0.67. DD-r²SCAN's missed by 0.13, HISS's by 0.18 and r²SCAN's by 0.28. Differences within a host missed by 0.14 eV, which is 90% of their mean size, though those over 0.2 eV had the right sign in 93% of pairs. The only three in oxides (Ga₂O₃ and ZnO) were all about 0.4 eV too shallow (34 to 71% of their depth). HSE06's gaps of GaN and AlN are 8% too narrow, and the other hybrids' 5 to 16% too wide. Oxides' gaps may be further off.", "relaxation_energies": "Missed. 20 were too large by 0.17 eV on average (53% of the measured mean), as an offset and not a factor, and the other hybrids' were larger still. In GaN about 0.07 eV of that comes from how the measured ones are defined. Changes within a host were good to 28%, and those over 0.1 eV had the right sign in 96% of pairs. Ten phonon energies were 37% too low, largely as they leave out the ions beyond the cell.", "light": "Missed. All 16 energies were too low, by 0.45 eV on average (17%; DD-r²SCAN's missed by 12% and HISS's by 11%) and by up to 1.3 in ZnO, though changes over 0.2 eV within a host all had the right sign. Ten widths in GaN were within 11% on average, but their order was unreliable.", "cross_sections": "Missed badly. 30 of 44 got a value. The 16 that release under three times their relaxation energy were off by a median factor of 10, and by up to 10⁵. The other 14 were off by a median factor of about 6,000, and by up to 10¹⁰ or more, nearly all too low, as were all 7 at attractive centres.", "barriers": "Missed. The cross-sections' own had a value for only 11, which missed by 0.02 eV on average, or as much as their size. Of the 16 classical barriers on the curves, 8 were under 0.1 eV, and the rest were 0.12 to 2.3 eV. So a high barrier or a small cross-section here doesn't show that the real capture is slow."}, "known_error": "A random sample, of 69 levels of 25 defects, was repeated in HSE06 in a cell about twice as large, at one k-point. In gaps over 2 eV the levels moved by 0.3% of the gap on average, the relaxation energies by 1.5% of their mean and the barriers by 5% of theirs. In narrower gaps those were 1.3%, 7% and 27%, the last mostly in a few cases. Cross-sections typically moved under twofold, but at worst by over 10⁵ (in Ge). By the later, fuller set of those repeats, about one in nine distances between the minima, and one in seven Huang–Rhys factors, moved by 10% or more. Searching 26 crossings in all coordinates changed their barriers by about 20% of their mean, and lowered 5 by over 0.1 eV. In a small cell, VASP's HSE06 repeated 172 sums of the two relaxation energies to 0.3% of their mean in the wider gaps, and to 0.5% in the narrower. In one more it ended in another electronic state, and was 55% higher. A barrier that rests on an extended curve is rough. Searching 61 defects again, with three times the random moves, found a lower state at 7 of their 183 stable charges (4%).", "definitions": "Q is the mass-weighted distance along the straight line from the higher charge's minimum (x = 0) to the lower's (x = 1). A charge's relaxation energy is its energy at the other's structure above its own minimum. Its phonon energy is from the cell's curvature along Q about that minimum, and its Huang–Rhys factor counts the phonons in its relaxation. A barrier on the curves is the least classical energy at which the two states meet, with the carrier at its band's edge. Tunnelling or a crossing off the line can make a real activation energy far lower, and a repulsive centre's field adds to it. Marcus's is (released − λ)²/4λ, for the mean relaxation energy λ, where the two are within twofold. A capture is inverted if it releases more than the final charge's relaxation energy. Light's energies are vertical ones, between the level and that band's edge. They're given where they lie in the gap and both charges keep the carrier on the defect, and don't show that it glows. A width is at half height, for a Gaussian. It takes one vibration along the line for all those in the cell, and so is narrower than they would give wherever soft and stiff ones both take part. A cross-section is for direct capture by many phonons alone, into one final structure, and is the coefficient over √(3kT/m), with the density-of-states mass. It leaves out capture through excited or hydrogen-like states, other vibrations, Auger capture and light, so a real one can be far larger. The carrier is taken to be in its band, though many oxides trap holes by themselves. A host's atom between the sites, with an empty site beside it, has sometimes just swung aside by about 1 Å, with its bonds whole. A small v is a vacancy.", "notes_with_values_in_HSE06_unless_they_name_another_method": ["Some of these results are doubtful; see the notes after them."], "band_gap_eV": {"HSE06": 3.02, "DD-r²SCAN": 4.08, "HISS": 4.04, "r²SCAN": 1.79}, "level_above_valence_band_eV": {"HSE06": 0.77, "DD-r²SCAN": 1.29, "HISS": 1.22, "r²SCAN": -0.12}, "distance_between_the_minima_u½Å": {"HSE06": 8.93, "DD-r²SCAN": 8.89, "HISS": 8.67, "r²SCAN": 10.97}, "longest_move_of_an_atom_Å": {"HSE06": 1.46, "DD-r²SCAN": 1.46, "HISS": 1.41, "r²SCAN": 1.84}, "part_of_each_relaxation_energy_from_ions_beyond_the_cell_eV": 0.26, "states": [{"charge": 2, "net_spin_μB": 2, "structure_in_HSE06": "One O lies between the sites, with 1 O at 1.19 Å. One O lies between the sites, with 1 O at 1.19 Å. One H lies between the sites, with 1 O at 0.96 Å. A 4-fold site of O is empty, 1.19 Å from the O, 2.35 Å from the O and 2.61 Å from the H. A 6-fold site of In is empty, 1.16 Å from the O, 1.13 Å from the O and 1.32 Å from the H. A 4-fold site of O is empty, 1.91 Å from the O, 1.04 Å from the O and 3.46 Å from the H. Of the host's other atoms, these have drawn together: O–In from 3.38 to 2.33 Å.", "relaxation_is_a_rough_one_from_an_extended_curve_in": "HSE06, DD-r²SCAN, HISS and r²SCAN", "relaxation_energy_eV": {"HSE06": 1.44, "DD-r²SCAN": 1.67, "HISS": 1.91, "r²SCAN": 0.83}, "phonon_energy_meV": {"HSE06": 15, "DD-r²SCAN": 15, "HISS": 16, "r²SCAN": 15}, "Huang_Rhys_factor": {"HSE06": 84.0, "DD-r²SCAN": 96.0, "HISS": 110.0, "r²SCAN": 42.0}}, {"charge": 1, "net_spin_μB": 1, "structure_in_HSE06": "One O lies between the sites, with 1 O at 1.30 Å and 1 In at 2.26 Å. One H lies between the sites, with 1 O at 0.97 Å. A 6-fold site of In is empty, 1.63 Å from the O and 1.22 Å from the H. A 4-fold site of O is empty, 1.90 Å from the O and 3.36 Å from the H. The two empty sites are 2.15 Å apart. Those two atoms are 2.42 Å apart. Of the host's other atoms, these have drawn together: O–In from 3.38 to 2.31 Å.", "relaxation_energy_eV": {"HSE06": 2.05, "DD-r²SCAN": 2.17, "HISS": 2.21, "r²SCAN": 1.54}, "phonon_energy_meV": {"HSE06": 25, "DD-r²SCAN": 26, "HISS": 26, "r²SCAN": 25}, "Huang_Rhys_factor": {"HSE06": 74.0, "DD-r²SCAN": 76.0, "HISS": 78.0, "r²SCAN": 54.0}}], "electron_capture": {"reaction": "v_In–H_i(+2) + e⁻ → v_In–H_i(+1)", "centre": "attractive", "energy_released_eV": {"HSE06": 2.25, "DD-r²SCAN": 2.79, "HISS": 2.82, "r²SCAN": 1.91}, "barrier_on_the_curves_eV": {"HSE06": 0.02, "DD-r²SCAN": "not found, as the level stops moving", "HISS": "not found, as the level stops moving", "r²SCAN": 0.09}, "Marcus's_barrier_eV": {"HSE06": 0.04, "DD-r²SCAN": 0.1, "HISS": 0.07, "r²SCAN": 0.11}, "emitted_light_eV": {"HSE06": 0.21, "DD-r²SCAN": 0.62, "HISS": 0.61, "r²SCAN": 0.37}, "its_width_at_0_K_eV": {"DD-r²SCAN": 0.35, "HISS": 0.36}, "no_cross_section": "No usable electron–phonon coupling was obtained."}, "hole_capture": {"reaction": "v_In–H_i(+1) + h⁺ → v_In–H_i(+2)", "centre": "repulsive", "energy_released_eV": {"HSE06": 0.77, "DD-r²SCAN": 1.29, "HISS": 1.22, "r²SCAN": -0.12}, "barrier_rests_on_an_extended_curve_in": "DD-r²SCAN and r²SCAN", "barrier_on_the_curves_eV": {"DD-r²SCAN": 0.05}, "Marcus's_barrier_eV": {"HSE06": 0.14, "DD-r²SCAN": 0.05, "HISS": 0.09, "r²SCAN": 0.36}, "absorbed_light_that_frees_the_carrier_eV": {"HSE06": 2.81, "DD-r²SCAN": 3.46, "HISS": 3.43, "r²SCAN": 1.42}, "doubts_on_the_cross_section": "The coupling along the line is very weak, as it is where symmetry forbids it, so other vibrations, or a band just past the edge, may carry the capture.", "direct_multiphonon_cross_section_at_300_K_cm²": {"HSE06": 3.2e-23, "DD-r²SCAN": 3.5e-21, "HISS": 1.9e-22}, "its_range_among_the_hybrids_in_decades": 2.0, "in_HSE06": {"coupling_eV_per_u½Å": 0.0003, "coupling_taken_at": "v_In–H_i(+2)", "Sommerfeld_factor_at_300_K": 0.00055, "coefficient_at_300_K_cm³_per_s": 2.6e-16, "cross_section_cm²": {"150 K": "under 1e-24", "450 K": 5e-22}, "its_activation_energy_near_300_K_eV": 0.2}}, "agreement_between_methods": {"the_level_lies": {"in the gap's lower half": "HSE06, DD-r²SCAN and HISS", "outside the gap": "r²SCAN"}, "the_lower_barrier_on_the_curves_is": {"the electron's": "HSE06 and r²SCAN"}, "the_electron's_capture_is": {"inverted": "HSE06, DD-r²SCAN, HISS and r²SCAN"}, "the_hole's_capture_is": {"not inverted": "HSE06, DD-r²SCAN, HISS and r²SCAN"}, "range_of_λ_among_the_hybrids_as_percent_of_its_mean": 17}, "atoms_in_HSE06": {"orbital_that_takes_the_carrier": "By Löwdin's projections at x = 0.5 and one k-point, which can make like atoms differ, it has 42% on O1 (mostly p) and 40% on O2 (mostly p), and 0% on the half of the atoms that is furthest from the defect.", "bonds_and_near_distances_that_change_most_Å_from_+2_to_+1": ["O4–O1 2.732 → 3.895", "O2–Ga1 3.165 → 2.096", "O2–In3 2.882 → 2.269", "In1–O1 2.843 → 2.256", "Ga2–O8 2.747 → 2.252", "O7–O1 2.772 → 3.110", "O2–O1 1.194 → 1.300", "O5–O1 2.665 → 2.756", "O9–Zn3 2.335 → 2.416"], "columns": "atom | place at x = 0, in Å from the defect's middle | move to x = 1, in Å | moments at x = 0 and 1, in μB | Bader charges likewise", "nearest_atoms": ["O1 | 0.13 0.45 0.74 | 0.67 -0.47 -1.20 | 0.96 0.52 | -0.01 -0.32", "O2 | 0.35 -0.20 -0.24 | 0.45 -0.94 -0.89 | 0.90 0.40 | -0.08 -0.46", "H1 | -1.62 -0.43 -0.73 | 0.04 0.03 0.11 | 0.01 0.00 | 0.60 0.61", "O3 | -2.40 -0.94 -0.97 | 0.05 0.05 0.03 | 0.01 0.00 | -1.26 -1.27", "Zn1 | 0.94 0.98 3.37 | -0.03 0.01 -0.01 | 0.01 0.00 | 1.33 1.31", "Ga1 | 0.92 -0.86 -3.28 | -0.04 -0.03 0.07 | 0.00 0.01 | 1.95 1.99", "In1 | 2.94 0.10 0.48 | -0.10 -0.02 0.04 | 0.01 0.01 | 1.94 1.96", "O4 | -2.47 1.08 1.27 | -0.03 0.01 0.00 | 0.03 0.00 | -1.30 -1.32", "In2 | 0.91 3.09 -0.02 | 0.00 -0.03 -0.04 | 0.01 0.00 | 1.94 1.93", "Zn2 | -2.37 -0.91 -3.01 | 0.00 0.01 0.03 | 0.00 0.00 | 1.37 1.36", "O5 | -0.68 2.22 -1.07 | -0.02 -0.02 0.00 | 0.01 0.00 | -1.31 -1.30", "In3 | 0.87 -2.98 0.30 | 0.02 0.07 -0.03 | 0.01 0.01 | 1.95 1.99", "O6 | 2.51 1.84 -0.59 | 0.05 0.04 -0.07 | 0.00 0.03 | -1.27 -1.27", "O7 | -0.75 -2.12 1.31 | 0.01 0.05 -0.01 | 0.01 0.00 | -1.30 -1.31", "O8 | 2.46 -0.02 -2.87 | 0.04 0.04 -0.33 | 0.00 0.00 | -1.33 -1.33", "O9 | -0.74 0.00 3.35 | -0.01 0.01 -0.03 | 0.01 0.00 | -1.32 -1.32", "Zn3 | -0.72 0.02 5.69 | -0.01 0.02 0.06 | 0.00 0.00 | 1.35 1.35", "Ga2 | 2.58 0.06 -5.62 | -0.01 0.00 0.17 | 0.00 0.00 | 1.97 1.99"]}, "curves_in_HSE06": {"columns": "x | Q in u½Å | the cell's energy in eV above its own minimum, of v_In–H_i(+2) | of v_In–H_i(+1). Brackets mark a point that the curve leaves out, as one charge's electrons are changing their state there or before it, and a dash one that wasn't obtained.", "points": ["-0.78 | -6.96 | 2.622 | (4.761)", "-0.62 | -5.51 | 1.449 | 3.643", "-0.41 | -3.68 | 0.528 | 2.677", "-0.21 | -1.84 | 0.106 | 2.119", "0.00 | 0.00 | 0.000 | 1.786", "0.10 | 0.89 | 0.018 | 1.651", "0.20 | 1.79 | 0.064 | 1.509", "0.30 | 2.68 | 0.132 | 1.342", "0.40 | 3.57 | 0.219 | 1.139", "0.50 | 4.46 | 0.323 | 0.906", "0.60 | 5.36 | 0.447 | 0.658", "0.70 | 6.25 | 0.593 | 0.416", "0.80 | 7.14 | 0.762 | 0.206", "0.90 | 8.03 | 0.947 | 0.056", "1.00 | 8.93 | (1.072) | 0.000", "1.16 | 10.36 | (1.254) | 0.179", "1.29 | 11.50 | (1.690) | 0.625", "1.42 | 12.68 | (2.467) | 1.414", "1.56 | 13.90 | – | 2.597"]}, "host_crystal": {"primitive_cell_Å": ["6.6346 0.0248 0.0275", "-1.6479 2.8543 0.0000", "1.6985 0.9806 8.6074"], "supercell_matrix": [[-2, -3, 1], [0, 3, -1], [-1, -3, -1]], "nearest_image_Å": 13.2, "means_over_directions_in_r²SCAN": {"optical_permittivity": 4.05, "static_permittivity": 11.9, "mean_longitudinal_optical_phonon_meV": 70}, "masses_of_one_band_and_valley_in_HSE06": {"electron": {"density_of_states": 0.25, "harmonic_mean": 0.25}, "hole": {"density_of_states": 2.1, "harmonic_mean": 1.7}}}, "notes_on_the_results": {"notes_with_values_in_HSE06_unless_they_name_another_method": ["The search for starts, in HSE06 or r²SCAN, met a state well under its own lowest v_In–H_i(+2), at this charge or another, in which the host had rearranged further or another defect had formed. That state wasn't taken as a start.", "When the search's v_In–H_i(+2), which is 0.58 eV above the lowest, was given an electron, it relaxed to a state 0.11 eV above the lowest v_In–H_i(+1).", "In HSE06, DD-r²SCAN, HISS and r²SCAN an atom moves by over 0.6 Å, so one straight vibration describes the change only roughly.", "In DD-r²SCAN and HISS the level stops moving along the line before it reaches the conduction band. An excited state, which an extended curve may follow, or other motions could still take it there, so this doesn't show that electrons are captured slowly.", "In r²SCAN an atom ended over 0.25 Å from its start, so the values are for another structure than HSE06's.", "In r²SCAN the level lies outside the gap, so one of the two charges would give up its carrier to a band."]}, "run_times": ["HSE06 relaxation and search for lower electronic states in our DFT code, 4 runs (168 atoms): 34 to 77 s each on one H100.", "HSE06 in our DFT code: both charges' relaxations, the points of both curves, and the searches for lower electronic states (168 atoms): 480 s on one H100.", "HSE06 relaxation of the perfect supercell, and band edges in the primitive cell, in our DFT code (168 atoms): 20 s on one H200.", "HSE06 electron–phonon couplings with the band edges in our DFT code (168 atoms): 124 s on one H100.", "DD-r²SCAN in our DFT code: both charges' relaxations, the points of both curves, and the searches for lower electronic states (168 atoms): 605 s on one H100.", "DD-r²SCAN relaxation of the perfect supercell, and band edges in the primitive cell, in our DFT code (168 atoms): 27 s on one H200.", "HISS in our DFT code: both charges' relaxations, the points of both curves, and the searches for lower electronic states (168 atoms): 562 s on one H100.", "HISS relaxation of the perfect supercell, and band edges in the primitive cell, in our DFT code (168 atoms): 41 s on one H200.", "r²SCAN in our DFT code: both charges' relaxations, the points of both curves, and the searches for lower electronic states (168 atoms): 2,495 s on 32 vCPUs (AMD EPYC 9755).", "r²SCAN relaxation of the perfect supercell, and band edges in the primitive cell, in our DFT code (168 atoms): 18 s on 32 vCPUs (AMD EPYC)."]}